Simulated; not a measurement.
{"property": "migration barrier of a dopant or an impurity", "host": "Ga2O3", "host_structure": "β-phase", "guest": "P", "defect": "interstitial P", "charge": 5, "unpaired_electrons": 0, "choice_of_charge": "A rough first look in r²SCAN tried the charges +5, +3, +1 and −1. This one was taken as the lowest of those over part of the gap. It needn't be the stable one at a given Fermi level.", "definition": "The highest point of the lowest path that was found on which the guest can travel without end in at least one direction, counted from the defect's lowest form (a form is a relaxed local minimum), at a fixed charge and spin. As for diffusion in equilibrium, the path needn't pass through that form, though a guest that starts there has to get out of it first. The guest may take a host atom's site while that atom stays beside it (within 3.3 Å for the lowest form, unless the path has a lower one, and about 4.5 Å on the way, or 0.3 Å more in the larger cell). It leaves out the energy to form the defect, and any trapping at others.", "method": "Plane-wave PAW DFT in our DFT code, on the host's r²SCAN lattice, with the supercell fixed and all atoms free. Forms were relaxed from many starts and joined by climbing-image elastic bands, in r²SCAN at 420 eV, in 90 sites with one mean-value k-point. The search then went on from its low forms and hops in 240 sites with one mean-value k-point. In all it took 248 relaxations and 230 bands in r²SCAN. r²SCAN's barrier is from single points on the deciding structures, at 520 eV with 2×2×2 k-points. HSE06's adds to each of those the change from r²SCAN to HSE06 in the 90-site cell, where both relaxed the forms and the bands. HSE06 had no search of its own. The barrier has no spin polarisation. Single points at 420 eV, with the searches' k-points, then tested the lowest form and the highest saddle against r²SCAN's triplet and, if that lay under 2.5 eV above, against a start with opposite spins. Warnings about magnetism can come from those. A charged cell has a uniform background, and no correction, which would nearly cancel in a barrier. There is no zero-point, thermal, spin–orbit or added dispersion term.", "known_errors": "Against measured barriers of interstitials, r²SCAN missed 13 in covalent semiconductors, mostly silicon, by 0.11 eV on average (at worst 0.75 too low); 5 of H, Li and He in TiO₂, SnO₂ and In₂O₃ by 0.42 eV on average (at worst 1.15 too low); and 10 loosely measured ones, most in nitrides, by 0.43 eV on average (at worst 1.15 too low). HSE06 did about as well. None was of a halogen or in HfO₂, ZrO₂ or Al₂O₃, and a measured barrier can include trapping or be along a harder direction. The search can miss a lower form or path. A second one, with other random starts and twice the effort, moved 3 of 97 barriers by over 0.1 eV. VASP, on the same structures, came within 0.02 eV of 18 r²SCAN barriers of closed-shell defects in hosts with a gap, on average, and 0.11 at worst.", "doubts": ["Some of these results are doubtful; see the notes after them."], "migration_barrier_eV": {"r2SCAN": 2.39, "HSE06": 2.33}, "r2SCAN_barrier_is_for_travel": "along [0 1 0]", "directions": {"about": "These are r²SCAN's as relaxed, and those by extent count from form A. Directions and planes are in the conventional cell, and stand for their equivalents, which together may span more dimensions than one path does. All but the lowest had a lighter search, and so are upper bounds.", "r2SCAN_barriers_by_extent_of_travel_eV": {"along [0 1 0]": 2.39, "in all three dimensions": 3.38}, "if_it_never_rests_on_a_host_site": {"r2SCAN_barrier_eV": 2.17, "from_a_form_whose_r2SCAN_energy_is_eV": 0.22, "which_is": "P between the sites. Nearest to the guest are 4 O at 1.51 to 1.58 Å."}}, "path": {"about": "Structures and energies here are r²SCAN's as relaxed, before the final single points, and energies count from form A. A letter stands for all of a form's copies by symmetry, and a hop may be taken either way. Up to five of the lowest forms are listed, with those on the path. Other atoms than those named may lie well off their sites.", "forms": {"A": {"r2SCAN_energy_eV": 0.0, "is": "P on a site of Ga, with a displaced Ga atom 3.0 Å from it. Nearest to the guest are 4 O at 1.54 to 1.56 Å."}, "B": {"r2SCAN_energy_eV": 0.22, "is": "P between the sites. Nearest to the guest are 4 O at 1.51 to 1.58 Å."}, "C": {"r2SCAN_energy_eV": 0.25, "is": "P on a site of Ga, with a displaced Ga atom 2.9 Å from it. Nearest to the guest are 4 O at 1.54 to 1.57 Å."}, "D": {"r2SCAN_energy_eV": 0.31, "is": "P between the sites. Nearest to the guest are 4 O at 1.53 to 1.56 Å."}, "E": {"r2SCAN_energy_eV": 0.87, "is": "P between the sites. Nearest to the guest are 4 O at 1.51 to 1.58 Å."}, "F": {"r2SCAN_energy_eV": 1.69, "is": "P between the sites. Nearest to the guest are 4 O at 1.54 to 1.56 Å."}, "G": {"r2SCAN_energy_eV": 1.76, "is": "P between the sites, with a displaced Ga atom 2.6 Å from it. Nearest to the guest are 4 O at 1.52 to 1.58 Å."}, "H": {"r2SCAN_energy_eV": 2.02, "is": "P between the sites. Nearest to the guest are 5 O at 1.57 to 1.72 Å."}}, "hops": [{"hop": 1, "between": ["B", "G"], "largest_moves": "O by 1.0 Å, P by 0.9 Å and Ga by 0.8 Å", "r2SCAN_energies_along_it_eV": [0.22, 0.95, 2.09, 2.23, 1.96, 1.76]}, {"hop": 2, "between": ["G", "H"], "largest_moves": "Ga by 1.1 Å and P by 0.7 Å", "r2SCAN_energies_along_it_eV": [1.76, 2.39, 2.25, 2.09, 2.02], "is_the_highest": true}, {"hop": 3, "between": ["H", "F"], "largest_moves": "O by 0.7 Å and P by 0.4 Å", "r2SCAN_energies_along_it_eV": [2.02, 2.17, 1.99, 1.75, 1.69]}], "a_sequence_of_hops_that_repeats": [1, 2, 3, 3, 2, 1], "at_the_highest_saddle": "Nearest to the guest are 4 O at 1.54 to 1.64 Å and 1 O at 2.04 Å.", "r2SCAN_top_of_the_lowest_path_found_that_passes_through_A_as_relaxed_eV": 2.71}, "r2SCAN_as_relaxed_by_sites_in_the_supercell_eV": {"90": 2.36, "240": 2.39, "90, for the larger cell's form and saddle": 2.43}, "structures": {"about": "The cells are the host's r²SCAN ones. The atoms are those within 4.5 Å of the guest, in Å from it, as r²SCAN relaxed them. The saddle needn't lie beside the lowest form.", "space_group": "C2/m (12)", "conventional_cell_ang": [[12.255, 0.0, 0.0], [0.0, 3.039, 0.0], [-1.386, 0.0, 5.64]], "supercell_ang": [[13.641, 0.0, -5.64], [-2.772, 9.117, 11.281], [-2.772, -9.117, 11.281]], "lowest_form": ["P 0.00 0.00 0.00", "O 0.82 1.29 0.14", "O -1.17 -0.03 1.01", "O 0.88 -1.27 0.21", "O -0.55 -0.05 -1.45", "Ga -1.58 -1.59 -1.92", "Ga -0.05 3.02 -0.12", "Ga 0.10 -3.03 0.06", "O 0.44 1.54 2.89", "O 0.46 -1.51 2.91", "O -2.90 1.49 -0.61", "O 3.27 0.02 -0.59", "Ga -3.28 0.09 0.63", "O -2.94 -1.51 -0.70", "O 2.78 0.03 1.94", "Ga 3.06 -1.47 0.61", "Ga -1.44 -1.57 2.72", "Ga 3.05 1.51 0.58", "O 1.78 -1.48 -2.58", "O -1.31 -2.97 1.24", "Ga -1.47 1.62 2.72", "O -1.32 3.00 1.22", "O -0.47 -3.03 -1.71", "O 1.76 1.52 -2.64", "Ga 1.44 0.02 3.26", "Ga -0.05 1.68 -3.17", "O -0.45 3.04 -1.89", "Ga 2.82 0.05 -2.36", "O -3.33 -1.45 1.90", "Ga 0.42 -1.50 -3.80", "O -1.76 0.02 3.73", "O -3.32 1.49 1.96", "O -1.63 -1.46 -3.71", "Ga -3.32 1.51 -2.41", "O -1.92 1.45 -3.65", "O 3.18 -2.96 -0.58", "O 3.17 2.98 -0.63", "Ga -3.22 3.07 0.51", "O 2.76 -2.97 1.94", "O 2.75 3.00 1.91"], "highest_saddle": ["P 0.00 0.00 0.00", "O 0.31 0.90 -1.21", "O 1.43 -0.45 0.57", "O -0.47 0.86 1.30", "O -1.56 -0.45 -0.24", "O 0.22 -1.70 -1.11", "Ga -1.20 -2.32 -0.01", "Ga -2.25 1.17 0.65", "Ga 2.31 1.15 -0.98", "O -0.69 -2.12 1.72", "Ga 0.37 -0.58 -2.94", "O 1.84 2.49 0.33", "O 2.25 -0.53 -2.13", "Ga 2.12 -2.18 -0.87", "Ga -1.06 -0.70 3.01", "Ga 2.22 -0.55 2.35", "O -2.20 2.50 -0.55", "O -1.53 -0.56 -3.05", "O 0.82 -0.57 3.52", "O -2.87 -0.52 2.35", "Ga 2.23 2.49 2.12", "Ga 0.36 2.62 -2.98", "O 1.68 -3.59 0.36", "Ga -0.97 2.57 2.95", "O 2.24 2.51 -2.28", "Ga -1.12 3.95 -0.19", "O 3.21 0.96 2.42", "O 0.66 0.99 -3.96", "O 4.05 0.95 -0.41", "O -4.13 0.85 0.42", "O 0.21 3.96 -1.48", "O -2.86 2.28 2.24", "O -0.71 3.91 1.62", "O 0.88 2.43 3.44", "O -1.54 2.49 -3.17", "O -2.14 -3.72 -0.50", "Ga -2.52 0.96 -3.44", "O -1.21 0.96 4.10", "Ga -4.26 -0.62 -0.89", "O 3.94 -2.05 -0.41", "O 3.16 -2.08 2.39"]}, "notes_on_the_results": {"doubts": ["In r²SCAN a form with the displaced host atom further from the guest, or the host further rearranged, lies up to 0.2 eV below the lowest compact form. It isn't the zero here, so the barrier may be too low by that much, or the defect may break up before it travels."]}, "warnings_in_any_run_including_those_set_aside": {"cutoff_below_recommended": "The cutoff of 420 eV is below the recommended 500 eV.", "lost_moment": "An atom or the cell lost its initial magnetic moment.", "barrier_in_doubt": "The path is highest at an end point, so it has no barrier, to the accuracy of force_tolerance.", "neb_end_point": "The last end point has a residual force of 1.83 eV/Å, so the barrier from this end point is underestimated."}, "run_times": ["a first look at one charge, with several r²SCAN relaxations side by side, in our DFT code (91 atoms): 231 s on 16 vCPUs (AMD EPYC).", "a stretch of the search, which is many r²SCAN relaxations and elastic bands, in our DFT code, 7 runs (91 to 241 atoms): 3,549 to 6,518 s each on 16 vCPUs (AMD EPYC).", "r²SCAN single point, in our DFT code, 2 runs (91 atoms): 19 s each on 16 vCPUs (AMD EPYC).", "r²SCAN single point, at the higher cutoff and on the finer mesh, in our DFT code, 7 runs (241 atoms): 184 to 286 s each on 16 vCPUs (AMD EPYC).", "relaxations in r²SCAN and then in HSE06, in our DFT code (91 atoms): 102 s on 16 vCPUs (AMD EPYC).", "elastic bands in r²SCAN and then in HSE06, with their ends' relaxations, in our DFT code, 6 runs (91 atoms): 323 to 506 s each on 16 vCPUs (AMD EPYC).", "HSE06 single point, in our DFT code (91 atoms): 60 s on 16 vCPUs (AMD EPYC).", "r²SCAN single points that test a closed shell against spin-polarised states, in our DFT code, 3 runs (91 to 241 atoms): 48 to 296 s each on 16 vCPUs (AMD EPYC)."]}